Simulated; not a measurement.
{"formula": "TaNbCrRu", "space_group": "F-43m", "property": "relaxed structure and formation energy", "method": {"name": "r²SCAN", "program": "dft", "known_error": "On alloys and other crystals with few anions or none in our tests, it missed measured formation enthalpies by 0.05 eV per atom and volumes by 1.5% on average. Its competing phases and elements may have used any of our builds. Put on one zero, their energies agreed within 0.13 meV per atom in nine of ten, but about one magnetic run in fifty ended in another state."}, "notes": ["A learned potential took the relaxation's first steps, and DFT finished it. No distortion of lower symmetry was looked for, except any that an order of spins or orbitals brings, so the crystal may be unstable against one.", "The values with spin–orbit coupling rest on a further run, with no atom moved. All the others leave it out.", "The hull is built from a list of measured and predicted phases of these elements, in the same method. Most of those were relaxed by a learned potential and then loosely by DFT, which in a few left the potential's cell as it was.", "In our tests the cohesive energies of 22 transition metals missed by 0.4 eV per atom on average, and a compound carries its elements' errors in proportion.", "The states at the Fermi level are averaged over about 0.1 eV.", "Our list of phases has no other structure of this formula, so none was compared.", "r²SCAN puts the magnetic metals Cr, Fe and Co too low in energy beside many of their compounds, so one that has been made can seem unstable, most of all where that element is among its competing phases. In our tests, the formation energies of CoSb, Co₂P, Zr₂Co, HfCo₂, FeGe, FeSi and Cr₃Si lay about 0.1 to 0.2 eV per atom above measured ones, but those of Pt's alloys with Cr or Fe (CrPt₃, FePt, FePt₃ and Fe₃Pt) lay about as far below."], "structure": {"cell": {"a": 6.242}, "sites": [["Ta", "4a", 0, 0, 0], ["Nb", "4b", 0.5, 0.5, 0.5], ["Cr", "4c", 0.25, 0.25, 0.25], ["Ru", "4d", 0.75, 0.75, 0.75]], "relaxed_in": "r²SCAN", "before_relaxation": {"source": "a calculated one from the Alexandria database", "space_group": "F-43m", "cell": {"a": 6.282}, "sites": [["Ta", "4a", 0, 0, 0], ["Nb", "4b", 0.5, 0.5, 0.5], ["Cr", "4c", 0.25, 0.25, 0.25], ["Ru", "4d", 0.75, 0.75, 0.75]]}}, "values": {"formation_energy_eV_per_atom": -0.201, "energy_above_hull_meV_per_atom": 59, "cohesive_energy_eV_per_atom": 6.24, "band_gap_eV": 0.0, "states_at_fermi_level_per_eV_per_atom": 0.32, "unenhanced_sommerfeld_coefficient_mJ_per_K2_per_mol_of_atoms": 0.76, "density_g_per_cm3": 11.66, "volume_Å3_per_atom": 15.2, "magnetic_order": "none", "formation_energy_with_spin_orbit_eV_per_atom": -0.208, "band_gap_with_spin_orbit_eV": 0.0, "states_at_fermi_level_with_spin_orbit_per_eV_per_atom": 0.3, "dimensions_of_bonding": 3, "is_polar": false, "nearest_neighbours_Å": {"Nb–Cr": 2.7, "Nb–Ru": 2.7, "Ta–Cr": 2.7}, "neighbours": {"Ta": "4 Cr at 2.70 Å, 4 Ru at 2.70 Å and 6 Nb at 3.12 Å", "Nb": "4 Cr at 2.70 Å, 4 Ru at 2.70 Å and 6 Ta at 3.12 Å", "Cr": "4 Ta at 2.70 Å, 4 Nb at 2.70 Å and 6 Ru at 3.12 Å", "Ru": "4 Nb at 2.70 Å, 4 Ta at 2.70 Å and 6 Cr at 3.12 Å"}, "lowest_mixture_of_other_formulas": [{"formula": "TaNbRu", "space_group": "P3m1", "share_of_atoms": 0.75, "formation_energy_eV_per_atom": -0.347, "structure_is_from": "OQMD"}, {"formula": "Cr", "share_of_atoms": 0.25}], "energy_above_that_mixture_meV_per_atom": 59}, "notes_on_the_results": {"notes": ["The formation energy is relative to bcc Ta, bcc Nb, antiferromagnetic bcc Cr and hcp Ru.", "No lower state came from starting with parallel or opposed spins."]}, "run_times": {"relaxation_and_ground_state": ["The learned potential PET-OMat, first guess at the structure, which DFT may not use (4 atoms): 10 s on 4 vCPUs (AMD EPYC).", "r²SCAN single point, 11 runs: from 4 s (4 atoms, 8×8×8 k-mesh, light settings) to 46 s (16 atoms, 128 k-points, spin-polarised, light settings) on 4 vCPUs, summing to 3.0 min.", "r²SCAN relaxation, 2 runs (4 atoms): 4 s (9×9×9 k-mesh, 5 steps) and 8 s (15×15×15 k-mesh, 4 steps) on 4 vCPUs (AMD EPYC).", "r²SCAN single point with band energies (4 atoms, 9×9×9 k-mesh, bands at 132 k-points): 11 s on 4 vCPUs (Intel Xeon).", "r²SCAN single point with density of states (4 atoms, 13×13×13 k-mesh): 12 s on 4 vCPUs (Intel Xeon).", "r²SCAN+SOC single point with density of states (4 atoms, 13×13×13 k-mesh): 10 s on 16 vCPUs (Intel Xeon).", "Together these used 17 vCPU-minutes."]}}